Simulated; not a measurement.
{"series": "Al(N(CH3)2)2(acac)* (acac is acetylacetonate, C5H7O2), on the clean faces of conductors", "what_changes": "the face", "about": "These values are gathered from the members' own records, and the series may have further members that aren't given here. A pair of members is compared in the methods that have both. The methods disagree on it if two put it in opposite orders, each by more than any stated margin, and it's otherwise too close to tell if one is within that margin. Signs are counted likewise. A percentage is null where the mean size is within the margin. Agreement between methods doesn't show that they're right.", "quantities": [{"quantity": "the energy of Al(N(CH3)2)2(acac)(g) → Al(N(CH3)2)2(acac)*, in eV", "methods_and_checks": ["Plane-wave PAW DFT. rev-vdW-DF2 made the structures and vibrations, from starts that learned potentials proposed, and r²SCAN+rVV10, optB88-vdW and RPBE are single points on those structures. optB88-vdW is close kin to rev-vdW-DF2, so their agreement shows little, and RPBE has no dispersion, so it binds large fragments too weakly. A star marks what is adsorbed. Each fragment is alone in its cell on a clean face, where a film that grows is crowded and rough. Energies are electronic, with no zero-point energy unless they say so. Against 9 binding energies of H, O and small molecules on Ru, Rh and Ir, derived from measurements, the mean absolute error was 0.33 eV (29% of the mean size) in rev-vdW-DF2, 0.49 (43%) in r²SCAN+rVV10, 0.33 (29%) in optB88-vdW and 0.29 (25%) in RPBE. In rev-vdW-DF2, all of them were too strong. RPBE's error is mostly that of NH₃ and two alkanes, which it binds too weakly or not at all. In rev-vdW-DF2, 7 differences between them of over 0.2 eV (0.61 on average) were 25% off, and 100% had the right sign. So rev-vdW-DF2 missed our pass mark (0.2 eV and 25%, with differences under 50% off and 85% right in sign). Trends between faces are barely tested. No measured case had a halogen, a precursor or a large ligand, or was on Mo or a compound. In all 26 whole reactions that were checked against tabulated enthalpies (of metal halides, carbonyls and RuO₄), all four methods put the way from the gaseous precursor to the film too far uphill, by a mean 1.6 to 1.9 eV a molecule (47% to 57% of the mean size). Their spread doesn't show this error, and how it's shared among the steps is unknown."], "members": [{"member": "Al₃Sc(111)", "rev-vdW-DF2": -2.03, "r²SCAN+rVV10": -2.18, "optB88-vdW": -2.15, "RPBE": 0.55}, {"member": "CoAl(110)", "rev-vdW-DF2": -2.59, "r²SCAN+rVV10": -2.99, "optB88-vdW": -2.58, "RPBE": 0.32}, {"member": "IrAl(110)", "rev-vdW-DF2": -2.65, "r²SCAN+rVV10": -3.13, "optB88-vdW": -2.64, "RPBE": 0.25}, {"member": "NiAl(100)", "rev-vdW-DF2": -4.11, "r²SCAN+rVV10": -4.47, "optB88-vdW": -4.27, "RPBE": -1.6}, {"member": "NiAl(110)", "rev-vdW-DF2": -2.07, "r²SCAN+rVV10": -2.25, "optB88-vdW": -2.23, "RPBE": -0.08}, {"member": "Ni₂Al₃(10-11)", "rev-vdW-DF2": -3.55, "r²SCAN+rVV10": -3.85, "optB88-vdW": -3.73, "RPBE": -1.21}, {"member": "RhAl(110)", "rev-vdW-DF2": -2.29, "r²SCAN+rVV10": -2.69, "optB88-vdW": -2.32, "RPBE": 0.57}, {"member": "RuAl(100)", "rev-vdW-DF2": -3.39, "r²SCAN+rVV10": -3.45, "optB88-vdW": -3.61, "RPBE": -1.14}, {"member": "RuAl(110)", "rev-vdW-DF2": -2.96, "r²SCAN+rVV10": -3.36, "optB88-vdW": -2.88, "RPBE": 0.15}, {"member": "η₂-CuAl(001)", "rev-vdW-DF2": -3.17, "r²SCAN+rVV10": -3.38, "optB88-vdW": -3.43, "RPBE": -0.71}, {"member": "θ-CuAl₂(001)", "rev-vdW-DF2": -2.72, "r²SCAN+rVV10": -3.02, "optB88-vdW": -2.92, "RPBE": -0.63}, {"member": "θ-CuAl₂(101)", "rev-vdW-DF2": -2.15, "r²SCAN+rVV10": -2.56, "optB88-vdW": -2.26, "RPBE": -0.22}], "agreement": {"margin": 0.05, "all methods but RPBE": {"on_each_member's_sign": {"agree": 12, "disagree": 0}, "on_each_pair's_order": {"agree": 60, "disagree": 1, "too_close_to_tell": 5}}, "all methods": {"on_each_member's_sign": {"agree": 7, "disagree": 5}, "on_each_pair's_order": {"agree": 51, "disagree": 10, "too_close_to_tell": 5}}, "r²SCAN+rVV10 against rev-vdW-DF2": {"on_each_member's_sign": {"agree": 12, "disagree": 0}, "on_each_pair's_order": {"agree": 62, "disagree": 1, "too_close_to_tell": 3}, "mean_difference": -0.304, "mean_absolute_difference_as_percent_of_the_mean_size": 10.8, "mean_absolute_difference_in_changes_between_members_as_percent_of_their_mean_size": 19.4}, "optB88-vdW against rev-vdW-DF2": {"on_each_member's_sign": {"agree": 12, "disagree": 0}, "on_each_pair's_order": {"agree": 63, "disagree": 0, "too_close_to_tell": 3}, "mean_difference": -0.112, "mean_absolute_difference_as_percent_of_the_mean_size": 4.6, "mean_absolute_difference_in_changes_between_members_as_percent_of_their_mean_size": 16.3}, "RPBE against rev-vdW-DF2": {"on_each_member's_sign": {"agree": 7, "disagree": 5}, "on_each_pair's_order": {"agree": 55, "disagree": 9, "too_close_to_tell": 2}, "mean_difference": 2.49, "mean_absolute_difference_as_percent_of_the_mean_size": 88.9, "mean_absolute_difference_in_changes_between_members_as_percent_of_their_mean_size": 60.9}}}]}